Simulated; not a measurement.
{"step": "W(C2H4)* → W* + C2H4*", "face": "W(110)", "about": "Part of a network of reactions for the thermal atomic layer deposition of W on itself. The slab was cut from the crystal at rev-vdW-DF2's lattice (a = 3.172 Å), and is 6.7 Å thick, with its lowest 50% of atoms held. In rev-vdW-DF2's tests of this slab with Cl, CO and an adatom, a finer k-mesh than the energies' moved an energy of adsorption by up to 0.04 eV (2.1%), a wider cell (where the site was the same) by 0.010 eV (0.5%), and more held layers by 0.02 eV (0.8%), where the percentages are of those energies' mean size.", "method": "Plane-wave PAW DFT in our DFT code. rev-vdW-DF2 made the structures and vibrations, from starts that learned potentials proposed, and r²SCAN+rVV10, optB88-vdW and RPBE are single points on those structures. optB88-vdW is close kin to rev-vdW-DF2, so their agreement shows little, and RPBE has no dispersion, so it binds large fragments too weakly. A star marks what is adsorbed. Each fragment is alone in its cell on a clean face, where a film that grows is crowded and rough. Energies are electronic, with no zero-point energy unless they say so. The slab is W64, with its lowest 32 atoms held, in a cell of 1.14 nm² by 22.5 Å, with a dipole correction. Its k-mesh is 3×3 for structures and 3×3 for energies, which are extrapolated from a Gaussian smearing of 0.2 eV. Each energy had a search for lower electronic states. rev-vdW-DF2's also tested for a magnet, and the other methods have spin only where it found one. Wavenumbers are with the slab held still, so by the reduced mass the stretch of a bond to one of its atoms is too low, by up to about half where that atom is much the lighter. Reactants and products are each at their lowest found, and apart, from runs that aren't among those timed here. Atoms count as bonded within 1.22 times the sum of their covalent radii plus 0.1 Å, and hollows of different stacking aren't told apart.", "search": "The learned potential PET-MAD began 32 scans, and refined the lowest, which it also tried at 24 other places. Another learned potential climbed from 32 copies of the lowest tops. DFT tried 4 of the lowest paths, and a lower one may exist. Moves between sites and conformers are taken to be faster than the step. One calculator jumped between all these structures, which is the likely cause of any warning on its trajectory's energy.", "known_errors": ["Against 15 barriers of small molecules on Ru, Rh, Ir and NiAl, derived from measurements (three are those of functionals that match molecular beams, one of them RPBE), the mean absolute error was 0.41 eV (46% of the mean size) in rev-vdW-DF2, 0.50 (55%) in r²SCAN+rVV10, 0.35 (39%) in optB88-vdW and 0.16 (18%) in RPBE. On average rev-vdW-DF2 put the 7 from the gas 0.56 eV (77%) too low, the 5 splittings on the surface 0.29 eV (31%) too low and the 3 recombinations 0.28 eV (22%) too high. In rev-vdW-DF2, 29 differences between them of over 0.2 eV (0.87 on average) were 58% off, and 86% had the right sign. So rev-vdW-DF2 missed our pass mark (0.2 eV and 25%, with differences under 50% off and 85% right in sign). RPBE met it. Trends between faces are barely tested. No measured case had a halogen, a precursor or a large ligand, or was on Mo or a silicide.", "In all 26 whole reactions that were checked against tabulated enthalpies (of metal halides, carbonyls and RuO₄), all four methods put the way from the gaseous precursor to the film too far uphill, by a mean 1.6 to 1.9 eV a molecule (47% to 57% of the mean size). Their spread doesn't show this error, and how it's shared among the steps is unknown.", "A random 162 steps were searched again on PET-MAD alone, about three times as hard and from another seed. In rev-vdW-DF2 its top was over 0.1 eV lower (about 14% of a typical barrier) in 24, and that much higher in 11. Only 10 of the lower ones were converged saddles that lead to the products, and those were at most 0.5 eV lower.", "As a test of the program alone, VASP made r²SCAN+rVV10 single points on the same structures for 1099 steps of smaller fragments without spin. Its barriers differed from our DFT code's by a mean 0.004 eV (0.6% of their mean size), and by at most 0.03."], "outcome": "The top is a saddle that was converged on DFT's forces, with a negative curvature along its mode. DFT relaxations from its two sides gave the structures before and after it. Those could stop at 0.05 eV/Å, so either may be a shelf and no true minimum.", "top_above_the_reactants_eV": {"rev-vdW-DF2": 0.4, "r²SCAN+rVV10": 0.44, "optB88-vdW": 0.34, "RPBE": 0.35, "range": "0.10 eV, 26% of their mean size (0.10 eV without RPBE)"}, "reaction_energy_eV": {"rev-vdW-DF2": -0.11, "r²SCAN+rVV10": -0.18, "optB88-vdW": -0.11, "RPBE": -0.16, "range": "0.07 eV, 50% of their mean size (0.07 eV without RPBE)", "signs": "agree"}, "rates": {"about": "By transition-state theory, at kT/h over the highest in free energy of the top and the two sides, with no tunnelling, diffusion or count of equivalent paths. Where two fragments meet, a constant is per site, and is to be multiplied by both coverages. The adsorbate's atoms vibrate harmonically on a rigid slab, with imaginary modes and those under 50 cm⁻¹ raised to that, which understates the entropy of what is loosely bound.", "°C": [200, 300, 400], "forward": {"rev-vdW-DF2_zero_point_change_to_the_top_eV": 0.0, "rev-vdW-DF2_prefactor_over_the_top_at_300_°C_per_s": "9.8e+12", "log10_rate_constant_per_s": {"rev-vdW-DF2": [8.7, 9.5, 10.0], "r²SCAN+rVV10": [8.2, 9.1, 9.7], "optB88-vdW": [9.3, 10.0, 10.5], "RPBE": [9.2, 9.9, 10.4], "range": [1.1, 0.9, 0.8], "range_without_RPBE": [1.1, 0.9, 0.8]}}, "backward": {"rev-vdW-DF2_zero_point_change_to_the_top_eV": 0.02, "rev-vdW-DF2_prefactor_over_the_top_at_300_°C_per_s": "5.7e+12", "log10_rate_constant_per_s": {"rev-vdW-DF2": [7.2, 8.1, 8.8], "r²SCAN+rVV10": [5.9, 7.1, 8.0], "optB88-vdW": [7.7, 8.6, 9.3], "RPBE": [7.1, 8.1, 8.8], "range": [1.8, 1.5, 1.3], "range_without_RPBE": [1.8, 1.5, 1.3]}}}, "in_rev-vdW-DF2": {"apart": {"W(C2H4)*": "W to 4 W; C to 3 W; H to 1 W; C to 1 W", "W*": "W to 4 W", "C2H4*": "C to 3 W; H to 1 W (×2); C to 2 W"}, "along_the_path": {"before": {"eV_against_the_top_on_the_structures_mesh": -0.41, "parting_W1–C5_Å": 2.35, "bonded": "W to 4 W; C to 3 W; H to 1 W; C to 1 W"}, "top": {"eV_against_the_top_on_the_structures_mesh": 0.0, "parting_W1–C5_Å": 3.23, "bonded": "W to 4 W; C to 2 W; H to 1 W; C to 1 W"}, "after": {"eV_against_the_top_on_the_structures_mesh": -0.33, "parting_W1–C5_Å": 3.77, "bonded": "W to 4 W; C to 2 W (×2); H to 1 W (×2)"}}, "at_the_top": {"bonds_to_the_slab_Å": {"W1–W(s)": [2.46, 2.46, 2.65, 2.93], "C2–W(s)": [2.29, 2.38], "H4–W(s)": [2.06], "C5–W(s)": [2.21]}, "own_bonds_Å": {"C2–H3": 1.11, "C2–H4": 1.15, "C2–C5": 1.49, "C5–H6": 1.1, "C5–H7": 1.1}, "bader_charge_e": -0.84, "bader_charges_e": {"W1": -0.14, "C2": -0.43, "H3": 0.02, "H4": -0.0, "C5": -0.27, "H6": -0.02, "H7": 0.01}, "work_function_eV": {"clean": 5.02, "with_it": 4.3}, "d_band_centre_of_the_bonded_atoms_when_clean_eV": 0.0, "largest_move_of_a_slab_atom_Å": 0.22, "wavenumbers_cm-1": "132i 48 113 181 188 264 376 443 616 676 874 895 1017 1075 1125 1320 1373 2450 2878 2888 2929", "structure_Å": "W1 0.00 0.00 1.84; C2 -3.63 0.90 1.89; H3 -3.60 -0.08 2.39; H4 -4.67 1.34 2.05; C5 -2.59 1.88 2.30; H6 -1.88 1.58 3.08; H7 -3.00 2.88 2.55; W(s) 1.63 -1.18 0.12; W(s) 0.74 1.44 -0.01; W(s) -1.11 -1.21 0.01; W(s) -2.01 1.40 0.22; W(s) -4.81 1.43 0.00"}}, "run_times": ["a search for a fragment's poses with the learned potential PET-MAD (71 atoms): 397 s on 16 vCPUs (AMD EPYC).", "a search for a step's saddles with the learned potential PET-MAD (71 atoms): 1,193 s on 16 vCPUs (Intel Xeon).", "rev-vdW-DF2 search for a saddle and its ends in our DFT code, with the learned potential PET-MAD choosing the steps, 2 runs (71 atoms): 1,579 to 2,172 s each on 16 vCPUs (AMD EPYC, Intel Xeon).", "rev-vdW-DF2 relaxation of a slab in our DFT code (64 atoms): 78 s on 16 vCPUs (Intel Xeon).", "rev-vdW-DF2 single point on a slab in our DFT code, with a search for lower electronic states, 3 runs (64 to 71 atoms): 35 to 353 s each on 16 vCPUs (AMD EPYC, Intel Xeon).", "r²SCAN+rVV10 single point on a slab in our DFT code, with a search for lower electronic states, 2 runs (64 to 71 atoms): 185 to 196 s each on 16 vCPUs (AMD EPYC, Intel Xeon).", "optB88-vdW single point on a slab in our DFT code, with a search for lower electronic states, 2 runs (64 to 71 atoms): 65 to 75 s each on 16 vCPUs (AMD EPYC, Intel Xeon).", "RPBE single point on a slab in our DFT code, with a search for lower electronic states, 2 runs (64 to 71 atoms): 36 to 130 s each on 16 vCPUs (AMD EPYC, Intel Xeon).", "searches for saddles and their ends with a learned potential, and not DFT (71 atoms): 18 s on one shared H100.", "rev-vdW-DF2 force constants of an adsorbate by finite differences in our DFT code, 2 runs (71 atoms): 719 to 1,739 s each on 16 vCPUs (Intel Xeon)."]}